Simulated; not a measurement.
{"formula": "NiSi2", "space_group": "Fm-3m", "property": "surface energy and work function", "of": {"face": "(1 1 1)", "termination": "Si, with Ni at 0.78 Å beneath it as cut"}, "method": {"name": "r²SCAN on a slab", "program": "dft", "known_error": "In our r²SCAN tests, work functions were 0.2 eV too low on average and up to 0.7 (37 faces of 16 crystals), and five elements' mean surface energies within 21% of measurement; compounds' are untested."}, "notes": ["The slab has no spin, so any moment that Ni would take up at the face is left out.", "The surface stress is rough: in our test on one face of a metal, it went from 0.8 to 1.9 N/m with the mesh and the thickness.", "The cut breaks 15.9 Ni–Si (2.33 Å) bonds per nm², for the two new faces together.", "The slab is bare and stoichiometric. A learned potential (PET-OMat) chose its cut and starting positions, from which r²SCAN relaxed it. A reconstruction may have been missed, and no other thickness was tried."], "values": {"surface_energy_J_per_m2": 1.14, "work_function_eV": 4.66, "tensile_surface_stress_averaged_over_directions_N_per_m": 2.0, "outer_atoms_move_out_from_slab_middle_A": {"Si": -0.11}}, "measured": ["The measured work function is 5.07 eV, on the (111) face, by photoemission, on an epitaxial film (Nishimura et al., 2006).", "A measured value depends on the face, and on how clean and flat the surface was.", "Measured on NiSi2 (Fm-3m): work function 5.03 eV."], "structure": {"cell": {"a": 5.384}, "sites": [["Ni", "4a", 0, 0, 0], ["Si", "8c", 0.25, 0.25, 0.25]], "relaxed_in": "r²SCAN", "starting_structure": "a measured one from the Crystallography Open Database", "slab": {"atoms": 15, "thickness_A": 15.5, "surface_cell": {"a": 3.81, "b": 3.81, "gamma": 120.0}}}, "ground_state": {"method": "r²SCAN", "program": "dft", "energy_above_hull_meV_per_atom": 0, "magnetic_order": "none"}, "run_times": {"this_property": ["The learned potential PET-OMat, screening and relaxations of candidate slabs, 3 runs (at most 112 atoms): from 21 s (1 face) to 62 s (7 faces) on 16 vCPUs, summing to 1.8 min.", "r²SCAN relaxation in a fixed cell, 3 runs (cell with vacuum, 4 steps): from 10 s (15 atoms, 100 k-points) to 49 s (36 atoms, 49 k-points) on 16 vCPUs (AMD EPYC), summing to 87 s.", "r²SCAN single point, 4 runs: from 16 s (3 atoms, 4,725 k-points) to 36 s (6 atoms, 3,025 k-points) on 4 vCPUs, summing to 2.0 min.", "r²SCAN single point, 2 runs (cell with vacuum): 23 s (36 atoms, 121 k-points) and 40 s (24 atoms, 165 k-points) on 16 vCPUs.", "Together these used 77 vCPU-minutes.", "These runs were for 3 cuts of its faces together."]}}